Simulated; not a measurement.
{"formula": "C12H12BF2N3O", "space_group": "P-1", "property": "effective masses", "method": {"name": "r²SCAN+rVV10 without spin–orbit coupling or phonons, as the bare bands' conductivity masses, averaged over each edge's carriers at 300 K", "program": "The DFT code and BoltzTraP2 26.3.1"}, "notes": ["A carrier's mass is the harmonic mean over directions.", "The distance to the next band is the least at one k-point, among the states within 0.1 eV of the edge.", "Values are capped at 50 mₑ. A heavier mass is only rough, and the interpolation's noise can make it far too light.", "Coordinates of k are in the reciprocal axes of the conventional cell.", "The remaining notes are on the crystal's structure and ground state.", "In a crystal of molecules, the gap in r²SCAN+rVV10 was typically 35 to 45% narrower than by G₀W₀ in our tests."], "structure": {"cell": {"a": 7.268, "b": 8.013, "c": 10.159, "alpha": 94.01, "beta": 107.85, "gamma": 94.56}, "sites": [["C", "2i", 0.0002, 0.3418, 0.17], ["C", "2i", 0.0143, 0.4843, 0.8411], ["C", "2i", 0.1761, 0.2854, 0.2292], ["C", "2i", 0.1842, 0.2152, 0.5754], ["C", "2i", 0.2158, 0.2784, 0.9139], ["C", "2i", 0.3154, 0.5214, 0.6093], ["C", "2i", 0.3273, 0.5738, 0.2693], ["C", "2i", 0.3454, 0.4003, 0.2812], ["C", "2i", 0.3481, 0.3524, 0.6259], ["C", "2i", 0.4118, 0.2255, 0.9762], ["C", "2i", 0.4329, 0.8274, 0.6366], ["C", "2i", 0.4665, 0.6481, 0.6551], ["H", "2i", 0.0434, 0.2634, 0.5569], ["H", "2i", 0.1317, 0.7429, 0.8731], ["H", "2i", 0.1978, 0.1224, 0.6504], ["H", "2i", 0.1868, 0.1522, 0.2362], ["H", "2i", 0.1686, 0.552, 0.5612], ["H", "2i", 0.187, 0.1481, 0.4785], ["H", "2i", 0.2778, 0.8407, 0.6049], ["H", "2i", 0.4035, 0.1243, 0.0412], ["H", "2i", 0.4631, 0.1751, 0.8923], ["H", "2i", 0.5066, 0.912, 0.7301], ["H", "2i", 0.4875, 0.8713, 0.5546], ["H", "2i", 0.5147, 0.332, 0.0329], ["B", "2i", 0.1297, 0.8213, 0.1988], ["O", "2i", 0.0763, 0.1558, 0.8697], ["N", "2i", 0.1471, 0.6274, 0.2084], ["N", "2i", 0.1938, 0.4378, 0.9031], ["N", "2i", 0.4766, 0.694, 0.3146], ["F", "2i", 0.1846, 0.9058, 0.3308], ["F", "2i", 0.2357, 0.8873, 0.1188]], "relaxed_in": "r²SCAN+rVV10", "starting_structure": "a measured one from the Crystallography Open Database"}, "values": {"electron_mass_mₑ": 4.9, "electron_masses_by_direction_mₑ": {"at 3° from [101]": 2.2, "at 17° from [10−1]": 8.3, "at 3° from the normal to the ac plane": 35}, "electron_density_of_states_mass_mₑ": 5.3, "effective_density_of_conduction_states_at_300_K_per_cm3": 3e+20, "conduction_bottom_at": "zone-boundary point k = (0.5, −0.5, 0)", "distance_to_the_next_conduction_band_eV": 0.11, "hole_mass_mₑ": 5.9, "hole_masses_by_direction_mₑ": {"at 9° from a": 2.4, "at 16° from c": 13, "at 14° from the normal to the ac plane": "over 50"}, "hole_density_of_states_mass_mₑ": 6.3, "effective_density_of_valence_states_at_300_K_per_cm3": 4e+20, "valence_top_at": "zone-boundary point k = (0.5, 0, 0)", "distance_to_the_next_valence_band_eV": 0.21}, "ground_state": {"method": "r²SCAN+rVV10", "program": "dft", "energy_above_hull_meV_per_atom": 168, "magnetic_order": "none"}, "notes_on_the_results": {"notes": ["Holes, whose edge lies at the zone-boundary point k = (0.5, 0, 0): 2.38 mₑ at 9° from a, 13.4 at 16° from c and 97 at 14° from the normal to the ac plane, with a harmonic mean of 5.95. Their density-of-states mass, with all bands and valleys, is 6.35 mₑ. At the edge's own wavevector, the next band lies 0.29 eV lower. Among the states within 0.1 eV of the edge, that vertical distance falls to about 0.21 eV.", "The remaining notes are on the crystal's structure and ground state.", "Its volume ends 5% smaller than in the measured structure from which it began. The calculation leaves out thermal and zero-point expansion."], "on_the_method": {"known_error": "We have no test on crystals of molecules or on bands as narrow as its electrons' and holes', whose masses depend strongly on the functional, and whose real carriers often hop as small polarons."}}, "run_times": {"this_property": ["r²SCAN+rVV10 single point with band energies, 4 runs (62 atoms, 24 k-points): from 13 s (bands at 51 k-points) to 38 s (bands at 320 k-points) on 16 vCPUs (AMD EPYC), summing to 1.9 min.", "BoltzTraP2, band interpolation and Boltzmann transport (62 atoms, 4 bands, 301 irreducible k-points): 3 s on 4 vCPUs (AMD EPYC).", "Together these used 31 vCPU-minutes."]}}